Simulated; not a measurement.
{"formula": "Y6As3PS2", "space_group": "C2/m", "property": "electric field gradients and quadrupole couplings", "method": {"name": "r²SCAN", "program": "dft", "known_error": "In our tests on 74 crystals, 83 quadrupole couplings of various elements lay typically 10% from the measured ones, and within 25% four times in five, though small ones can be far off."}, "notes": ["The gradients are for atoms at rest. Vzz is the tensor's principal value of largest size. A coupling is the size of eQVzz/h, for the isotope's tabulated quadrupole moment Q (Stone, IAEA, INDC(NDS)-0833, 2021). A site's number counts its element's sites in the structure's order."], "caution": "Some of these results are doubtful; see the notes after them.", "structure": {"cell": {"a": 17.578, "b": 4.036, "c": 8.066, "beta": 103.11}, "sites": [["Y", "4i", 0.1642, 0, 0.5809], ["Y", "4i", 0.1656, 0, 0.0838], ["Y", "4i", 0.5003, 0, 0.2556], ["As", "2a", 0, 0, 0], ["As", "4i", 0.3319, 0, 0.6677], ["P", "2c", 0, 0, 0.5], ["S", "4i", 0.3323, 0, 0.1645]], "relaxed_in": "r²SCAN", "starting_structure": "a calculated one from the Alexandria database"}, "values": {"sites": {"Y1": {"Vzz_1e21_V_per_m2": -3.87, "asymmetry": 0.12}, "Y2": {"Vzz_1e21_V_per_m2": 0.54, "asymmetry": 0.0}, "Y3": {"Vzz_1e21_V_per_m2": 3.93, "asymmetry": 0.01}, "As1": {"Vzz_1e21_V_per_m2": -1.63, "asymmetry": 0.68, "Vzz_axis": "at 27° to its shortest bond (to Y)", "isotope": "75As", "quadrupole_coupling_size_MHz": 12.2, "highest_NQR_line_MHz": 6.57}, "As2": {"Vzz_1e21_V_per_m2": 1.21, "asymmetry": 0.73, "Vzz_axis": "at 63° to its shortest bond (to Y)", "isotope": "75As", "quadrupole_coupling_size_MHz": 9.12, "highest_NQR_line_MHz": 4.95}, "P": {"Vzz_1e21_V_per_m2": 0.62, "asymmetry": 0.98}, "S": {"Vzz_1e21_V_per_m2": -0.9, "asymmetry": 0.43, "isotope": "33S", "quadrupole_coupling_size_MHz": 1.52, "highest_NQR_line_MHz": 0.782}}}, "ground_state": {"method": "r²SCAN", "program": "dft", "energy_above_hull_meV_per_atom": 10, "magnetic_order": "none"}, "notes_on_the_results": {"notes": ["By Löwdin's projections, As1's p orbital along the axis of Vzz holds 1.36 electrons, and the two across it 1.36 each on average; As2's p orbital along the axis of Vzz holds 1.36 electrons, and the two across it 1.36 each on average. These counts move charge from anions to cations, so they compare only between sites with like neighbours, and to about 0.03 electron. In our tests an imbalance of under 0.2 electron followed the gradient poorly.", "At Y1, Y2, Y3, P and S, a coarser mesh of k-points may change the gradient by up to a quarter, or by 0.04 × 10²¹ V/m² where it is small.", "Where the asymmetry is near 1, Vzz's sign and axis say little."]}, "run_times": {"this_property": ["r²SCAN single point with electric field gradients, 2 runs (12 atoms): 13 s (288 k-points) and 19 s (756 k-points) on 16 vCPUs (AMD EPYC).", "r²SCAN single point (12 atoms, 288 k-points): 17 s on 16 vCPUs (AMD EPYC).", "Together these used 13 vCPU-minutes."]}}